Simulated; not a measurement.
{"formula": "ZrAg", "space_group": "P4/nmm", "property": "orbital make-up of the electronic states", "method": {"name": "r²SCAN, with Löwdin's projections of the states", "program": "our DFT code", "known_error": "In our tests on 61 crystals, our DFT code and VASP agreed within 0.05 eV on a centre and 1 point on a share nine times in ten, but another choice of orbitals often changes a share by 10 to 60% of itself, and typically moves a centre by 0.1 eV, or by 0.3 for an early metal's d and 0.7 for a metal's p."}, "notes": ["Our DFT code projects the states on free atoms' orbitals, made orthogonal by Löwdin's method, and our own script averages over energy, so counts and shares are approximate.", "A shell's centre is the mean energy of the middle 80% of its filled states, over all its element's atoms, and its marks are the means around their 10% and 90% points. Its count includes its share of the bonds, so a formally empty shell has one too.", "Energies are from the Fermi level, and states are counted down to −12 eV, or −17 for Zr 4d. A shell may have gaps between its marks, so its centre is a mean and needn't be a level. Weight in a distant band can pull a mark far out, and the centre too.", "Densities of states are of both spins, and are converged to about 5%, except beside narrow peaks and in dips. Those at the Fermi level are averaged over about 0.1 eV, so beside a steep edge they take in its tail.", "The rest of the states lies in shells that aren't named, such as most elements' outer s, or in no orbital, as between the atoms. Most metals' empty p shells aren't projected on, so their neighbours' counts and shares take in part of that weight."], "structure": {"origin_choice": 2, "cell": {"a": 3.48, "c": 6.607}, "sites": [["Zr", "2c", 0.25, 0.25, 0.1443], ["Ag", "2c", 0.25, 0.25, 0.6128]], "relaxed_in": "r²SCAN", "starting_structure": "a measured one from the Crystallography Open Database"}, "values": {"filled_shells": {"Zr 4d": {"electrons_per_atom": 3.1, "centre_eV": -1.61, "lower_mark_eV": -4.6, "upper_mark_eV": -0.4}, "Ag 4d": {"electrons_per_atom": 9.7, "centre_eV": -5.39, "lower_mark_eV": -6.2, "upper_mark_eV": -4.4}}, "states_at_the_fermi_level_per_eV_per_atom": 0.55, "mean_states_per_eV_per_atom_in_ranges_from_the_fermi_level": {"−1.5 to 0 eV": 0.79, "−0.3 to 0 eV": 0.54, "0 to 0.3 eV": 0.54, "0 to 1.5 eV": 0.81}, "shares_at_the_fermi_level_percent": {"Zr 4d": 65, "Ag 4d": 3, "the rest": 32}, "states_at_the_fermi_level_per_eV_per_atom_of_its_element": {"Zr 4d": 0.71, "Ag 4d": 0.032}}, "ground_state": {"method": "r²SCAN", "program": "our DFT code", "energy_above_hull_meV_per_atom": 0, "magnetic_order": "none"}, "notes_on_the_results": {"notes": ["Within 1.5 eV of the Fermi level the density of states, per eV and atom and averaged over about 0.1 eV, is highest (1.42) at +1.00 eV. Within 1.5 eV of the Fermi level it is lowest (0.39) at +0.55 eV."]}, "run_times": {"this_property": ["Our DFT code, r²SCAN single point with density of states (4 atoms, 600 k-points, 3,610-point k-mesh for the density of states): 24 s on 4 vCPUs (Intel Xeon)."]}}